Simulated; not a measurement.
{"formula": "AuSc4Se2S", "space_group": "P2/m", "property": "plasma frequency and Fermi velocity", "method": {"name": "r²SCAN", "program": "The DFT code and BoltzTraP2 26.3.1", "known_error": "In our tests on 28 metals, its plasma frequencies missed the measured ones by 13% in the median and were mostly too high, most of all in the magnets Fe and FeSn, at 1.7 and 2.6 times the measured."}, "notes": ["BoltzTraP2 interpolated the bands from 924 irreducible k-points. The sums over the Fermi surface are at 300 K, without spin–orbit coupling. The plasma frequency is Drude's, unscreened. All electrons are taken to have one mean free path λ, which isn't calculated. Correlations that make electrons heavier are left out."], "values": {"plasma_frequency_eV": 2.97, "rms_fermi_velocity_1e5_m_per_s": 3.4, "resistivity_times_mean_free_path_1e-16_ohm_m2": 20.9, "lowest_plasma_frequency_eV": 2.53, "highest_plasma_frequency_eV": 3.24, "resistivity_times_mean_free_path_along_best_axis_1e-16_ohm_m2": 17.8, "resistivity_times_mean_free_path_along_worst_axis_1e-16_ohm_m2": 28.1}, "structure": {"cell": {"a": 6.685, "b": 3.762, "c": 6.767, "beta": 108.55}, "sites": [["Au", "1a", 0, 0, 0], ["Sc", "2m", 0.2364, 0, 0.741], ["Sc", "2n", 0.2421, 0.5, 0.2522], ["Se", "1e", 0.5, 0.5, 0], ["Se", "1g", 0.5, 0, 0.5], ["S", "1f", 0, 0.5, 0.5]], "relaxed_in": "r²SCAN", "starting_structure": "a calculated one from the Alexandria database"}, "ground_state": {"method": "r²SCAN", "program": "dft", "energy_above_hull_meV_per_atom": 77, "magnetic_order": "none"}, "notes_on_the_results": {"notes": ["The plasma frequency is 3.24 eV at 15° from the normal to the bc plane, 3.08 along b and 2.53 at 15° from c, with a root mean square of 2.97. On their own k-mesh, these sums have 0.59 states per eV and atom at the Fermi level.", "The resistivity times λ is 17.8 × 10⁻¹⁶ Ω m² at 9° from the normal to the bc plane, 19.2 along b and 28.1 at 9° from c, with a harmonic mean of 20.9."]}, "run_times": {"this_property": ["r²SCAN single point with band energies, 5 runs (8 atoms, 294 k-points): from 13 s (bands at 360 k-points) to 51 s (bands at 924 k-points) on 16 vCPUs (Intel Xeon), summing to 2.1 min.", "BoltzTraP2, band interpolation and Boltzmann transport, 3 runs (8 atoms, 5 bands): from 2 s (126 irreducible k-points) to 5 s (924 irreducible k-points) on 4 vCPUs (AMD EPYC), summing to 10 s.", "Together these used 34 vCPU-minutes."]}}